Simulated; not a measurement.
{"series": "Core levels after adsorption of the compounds MCl5 on bare cubic TaN(100), distorted", "what_changes": "the central atom M", "about": "These values are gathered from the members' own records, and the series may have further members that aren't given here. A pair of members is compared in the methods that have both. The methods disagree on it if two put it in opposite orders, each by more than any stated margin, and it's otherwise too close to tell if one is within that margin. Signs are counted likewise. A percentage is null where the mean size is within the margin. Agreement between methods doesn't show that they're right.", "quantities": [{"quantity": "Cl 2p3/2 binding energy from the Fermi level, in eV", "methods_and_checks": ["Plane-wave PAW DFT in VASP 6.6.1, as the difference of total energies with and without a core hole, corrected on a surface for the hole's periodic images. Each functional takes the same structure, which r²SCAN+rVV10 in our DFT code relaxed, mostly from a learned potential's proposal. Each element's binding energies are tied to one measured line, so the functionals' agreement on their size shows little, and it's their changes between members that test them. The runs have a frozen core, and on our test molecules r²SCAN's 2p shifts of Al, Si, P and S were on average 6 to 7% larger than all-electron PySCF's, by up to 0.6 eV, and some metals' were off by as large a share or more. A small shift whose initial- and final-state parts nearly cancel can be off by a larger one. A member with unlike atoms of an element gives the sort that its note names. Unless the quantity names an element, that atom can be of another element from one member to the next, as the one that binds comes first. Outside metals each face has its own zero, its vacuum level, so a change of binding energy between faces includes that of their potentials, and spectra wouldn't show it as it stands. Members can differ in their site and coverage, and their own records have the known errors."], "members": [{"member": "MoCl5", "note": "2p3/2 of Cl in MoCl5, bonded to Mo, and to Ta of the surface; the mean of 2 at 199.04 and 2 at 199.27 in r²SCAN; its own record has a doubt; its sort is unchecked against measurements. Here the slab is probably too thin or too distorted, so Ta's lines may be off by 0.8 eV, which can be most of a shift, and others are less sure.", "r²SCAN": 199.15, "RPBE": 199.16, "PBEsol": 199.18}, {"member": "TaCl5", "note": "2p3/2 of Cl in TaCl5, bonded to Ta, and to Ta of the surface; its own record has a doubt; its sort is unchecked against measurements. Here the slab is probably too thin or too distorted, so Ta's lines may be off by 0.8 eV, which can be most of a shift, and others are less sure.", "r²SCAN": 199.42, "RPBE": 199.43, "PBEsol": 199.43}, {"member": "WCl5", "note": "2p3/2 of Cl in WCl5, bonded to W, and to Ta of the surface; the mean of 2 at 199.21 and 2 at 199.46 in r²SCAN; its own record has a doubt; its sort is unchecked against measurements. Here the slab is probably too thin or too distorted, so Ta's lines may be off by 0.8 eV, which can be most of a shift, and others are less sure.", "r²SCAN": 199.34, "RPBE": 199.39, "PBEsol": 199.4}], "agreement": {"margin": 0.1, "all methods": {"on_each_member's_sign": {"agree": 3, "disagree": 0}, "on_each_pair's_order": {"agree": 2, "disagree": 0, "too_close_to_tell": 1}}, "RPBE against r²SCAN": {"on_each_member's_sign": {"agree": 3, "disagree": 0}, "on_each_pair's_order": {"agree": 2, "disagree": 0, "too_close_to_tell": 1}, "mean_difference": 0.0233, "mean_absolute_difference_as_percent_of_the_mean_size": 0.0, "mean_absolute_difference_in_changes_between_members_as_percent_of_their_mean_size": 14.8}, "PBEsol against r²SCAN": {"on_each_member's_sign": {"agree": 3, "disagree": 0}, "on_each_pair's_order": {"agree": 2, "disagree": 0, "too_close_to_tell": 1}, "mean_difference": 0.0333, "mean_absolute_difference_as_percent_of_the_mean_size": 0.0, "mean_absolute_difference_in_changes_between_members_as_percent_of_their_mean_size": 18.5}}}, {"quantity": "shift from the substrate's own line, of a surface atom that the species has changed, in eV", "methods_and_checks": ["Plane-wave PAW DFT in VASP 6.6.1, as the difference of total energies with and without a core hole, corrected on a surface for the hole's periodic images. Each functional takes the same structure, which r²SCAN+rVV10 in our DFT code relaxed, mostly from a learned potential's proposal. Each element's binding energies are tied to one measured line, so the functionals' agreement on their size shows little, and it's their changes between members that test them. The runs have a frozen core, and on our test molecules r²SCAN's 2p shifts of Al, Si, P and S were on average 6 to 7% larger than all-electron PySCF's, by up to 0.6 eV, and some metals' were off by as large a share or more. A small shift whose initial- and final-state parts nearly cancel can be off by a larger one. A member with unlike atoms of an element gives the sort that its note names. Unless the quantity names an element, that atom can be of another element from one member to the next, as the one that binds comes first. Outside metals each face has its own zero, its vacuum level, so a change of binding energy between faces includes that of their potentials, and spectra wouldn't show it as it stands. Members can differ in their site and coverage, and their own records have the known errors."], "members": [{"member": "MoCl5", "note": "4f7/2 of surface Ta bonded to 5 N, and to Cl and Mo of the species; its own record has a doubt; its sort is unchecked against measurements. Here the slab is probably too thin or too distorted, so Ta's lines may be off by 0.8 eV, which can be most of a shift, and others are less sure.", "r²SCAN": 0.02, "RPBE": 0.01, "PBEsol": 0.02}, {"member": "TaCl5", "note": "4f7/2 of surface Ta bonded to 5 N, and to Cl and Ta of the species; its own record has a doubt; its sort is unchecked against measurements. Here the slab is probably too thin or too distorted, so Ta's lines may be off by 0.8 eV, which can be most of a shift, and others are less sure.", "r²SCAN": -0.17, "RPBE": -0.19, "PBEsol": -0.19}, {"member": "WCl5", "note": "4f7/2 of surface Ta bonded to 5 N, and to Cl and W of the species; its own record has a doubt; its sort is unchecked against measurements. Here the slab is probably too thin or too distorted, so Ta's lines may be off by 0.8 eV, which can be most of a shift, and others are less sure.", "r²SCAN": 0.04, "RPBE": -0.02, "PBEsol": -0.03}], "agreement": {"margin": 0.1, "all methods": {"on_each_member's_sign": {"agree": 1, "disagree": 0, "too_close_to_tell": 2}, "on_each_pair's_order": {"agree": 2, "disagree": 0, "too_close_to_tell": 1}}, "RPBE against r²SCAN": {"on_each_member's_sign": {"agree": 1, "disagree": 0, "too_close_to_tell": 2}, "on_each_pair's_order": {"agree": 2, "disagree": 0, "too_close_to_tell": 1}, "mean_difference": -0.03, "mean_absolute_difference_as_percent_of_the_mean_size": null, "mean_absolute_difference_in_changes_between_members_as_percent_of_their_mean_size": 23.8}, "PBEsol against r²SCAN": {"on_each_member's_sign": {"agree": 1, "disagree": 0, "too_close_to_tell": 2}, "on_each_pair's_order": {"agree": 2, "disagree": 0, "too_close_to_tell": 1}, "mean_difference": -0.03, "mean_absolute_difference_as_percent_of_the_mean_size": null, "mean_absolute_difference_in_changes_between_members_as_percent_of_their_mean_size": 33.3}}}]}